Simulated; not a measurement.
{"material": "amorphous Ca₀.₆Si₀.₄O₁.₄ on monolayer WSe₂", "family": "amorphous insulators on monolayer channels", "design": {"channel": "WSe2", "host": "Ca", "guest": "Si", "share": 0.4, "nitrogen": 0}, "what": "one periodic stack of amorphous Ca₀.₆Si₀.₄O₁.₄ and monolayer WSe₂, with two interfaces", "formula": "Ca33W12H8O81Se24Si22", "method": "A stack is periodic, with one perfect trigonal prismatic sheet of 12 formula units between the two faces of a film of the insulator. The film was melted and quenched alone by the learned potential PET-MAD, with every mass set to 25 u, and four hydrogens on each face, which extra anions balance (two H₂O in an oxide). Restraints kept it within 21 Å, the anions apart, and each hydrogen on an anion near its face. That potential, with D3's dispersion, laid the sheet on the film and set the stack's height. Then r²SCAN+rVV10 relaxed its atoms for up to about eight steps at Γ, and r²SCAN at one other k-point lined up the sheet and the film's middle by the potentials at their atoms. The insulator's edges are medians over 6 cells of the glass alone, which PET-MAD quenched and r²SCAN relaxed. They are from PBE0 with 1/ε∞ of exact exchange, in one snapshot of PET-MAD's zero-point and 300 K vibrations. The sheet is cut from the 2H crystal, as r²SCAN+rVV10 relaxes that. Its edges are the free sheet's in HSE06, each moved as spin–orbit coupling moves r²SCAN's. The code is our DFT code, but for the crystal, the spin–orbit shifts and the glass's ε∞, which are VASP's.", "check_against_measurements": {"summary": "This method failed its check, against 20 barriers for holes by photoemission on MoS₂ and WS₂ of one or more layers. A change of insulator was 1.31 eV off (root mean square), where 0.5 was allowed and predicting no change gives 1.28. The values were 1.0 eV off, and the worst, one each of TiO₂ and ZnO, 2.5 eV. Three changes of channel on silica were 0.95 eV off, against 0.57. Six conduction edges by internal photoemission were from 0.4 eV too low to 1.4 eV too high. These figures are from before hydrogen was tethered to the anions in the melt. The channel's gap, which the barrier for electrons subtracts, is unchecked, as are the density, the permittivity and the bonds.", "properties": {}}, "caveats": ["The barriers rest on the dipoles of the film's faces, which the potential and the assumed amount of hydrogen set, and the standard errors leave that out. The potential feels no long-range field, and nothing keeps a film unpolarised. So a stack's barriers are for the film's middle, between faces whose own can differ by 2 eV. An insulator that is grown on a sheet may meet it quite differently, and its screening of the sheet's gap isn't included.", "A stack has a gap if r²SCAN gives it over 0.3 eV at its one k-point. The others are averaged in, and the mean is unsound if they are the majority.", "By our own rule, a cell is partly crystallised if its cations' strongest Bragg peak is over half a perfect crystal's. Glassy ones have 0.15 to 0.4 of it, and some lie between.", "The hybrid's gaps of these glasses can miss those of real films by about 2 eV either way. Silica's is 9.9 eV against a measured 8.9 (Afanas'ev and Stesmans, 2000).", "The quick quench leaves defects in some films, such as molecules of water, or silicon with under four anions."], "this_stack": {"electron_barrier_ev": 2.676, "hole_barrier_ev": 2.336, "r2scan_gap_at_one_k_point_ev": 1.589}, "mean_of_all_stacks": {"electron_barrier_ev": 2.675, "hole_barrier_ev": 2.337, "percent_with_a_gap": 100.0}, "partly_crystallised": false, "strongest_bragg_peak_of_the_cations": 0.165, "closest_pair_across_without_hydrogen": {"atoms": "Se–O", "angstrom": 2.94}, "hydrogens_on_no_anion": 0, "quench_ps": 15.0, "structure_from_learned_potential": {"lattice_angstrom": [[11.424, 0.0, 0.0], [-5.712, 9.894, 0.0], [0.0, 0.0, 26.594]], "sites_fractional": [["W", 0.1824, 0.6757, 0.0507], ["Se", 0.8506, 0.3431, 0.9885], ["Se", 0.8505, 0.344, 0.1139], ["W", 0.3489, 0.0107, 0.0513], ["Se", 0.0156, 0.6751, 0.9877], ["Se", 0.0172, 0.6786, 0.1122], ["W", 0.1829, 0.1769, 0.0507], ["Se", 0.8492, 0.8434, 0.9877], ["Se", 0.8493, 0.8431, 0.112], ["W", 0.3488, 0.5092, 0.0507], ["Se", 0.0169, 0.1777, 0.9881], ["Se", 0.0159, 0.1762, 0.1133], ["W", 0.5164, 0.8434, 0.0509], ["Se", 0.1827, 0.5094, 0.988], ["Se", 0.183, 0.5103, 0.1135], ["W", 0.5148, 0.3425, 0.0513], ["Se", 0.1841, 0.0114, 0.9878], ["Se", 0.1817, 0.0098, 0.1132], ["W", 0.6821, 0.6759, 0.0503], ["Se", 0.3497, 0.3431, 0.9881], ["Se", 0.3487, 0.3432, 0.1136], ["W", 0.8501, 0.0111, 0.0503], ["Se", 0.5155, 0.6761, 0.9882], ["Se", 0.5162, 0.6763, 0.1131], ["W", 0.6846, 0.1775, 0.0513], ["Se", 0.3481, 0.8438, 0.9896], ["Se", 0.3495, 0.8432, 0.1133], ["W", 0.8504, 0.5091, 0.0509], ["Se", 0.5172, 0.1766, 0.9894], ["Se", 0.5167, 0.1767, 0.1137], ["W", 0.0172, 0.8444, 0.0498], ["Se", 0.6826, 0.5073, 0.9892], ["Se", 0.6831, 0.5101, 0.113], ["W", 0.0166, 0.3436, 0.051], ["Se", 0.6827, 0.0107, 0.9884], ["Se", 0.6834, 0.0096, 0.1134], ["O", 0.5192, 0.754, 0.5377], ["Ca", 0.9794, 0.2746, 0.3058], ["O", 0.6007, 0.2258, 0.4653], ["O", 0.3278, 0.637, 0.7404], ["Ca", 0.3804, 0.5114, 0.4866], ["O", 0.7139, 0.9371, 0.5964], ["Ca", 0.6036, 0.0692, 0.8623], ["O", 0.1319, 0.0198, 0.8134], ["Si", 0.9862, 0.3692, 0.6614], ["Ca", 0.508, 0.4225, 0.5974], ["O", 0.7015, 0.0716, 0.2439], ["O", 0.8614, 0.9301, 0.4234], ["O", 0.5655, 0.7599, 0.3695], ["O", 0.2148, 0.2643, 0.451], ["Ca", 0.2751, 0.2412, 0.6833], ["Ca", 0.7454, 0.1219, 0.7471], ["Si", 0.6355, 0.1469, 0.5073], ["O", 0.6078, 0.9938, 0.4892], ["Si", 0.4492, 0.7945, 0.392], ["Ca", 0.5971, 0.7549, 0.8457], ["O", 0.1078, 0.01, 0.662], ["Ca", 0.0939, 0.0245, 0.3977], ["Si", 0.9699, 0.6369, 0.4377], ["Si", 0.1609, 0.5632, 0.379], ["O", 0.3401, 0.8781, 0.716], ["O", 0.6373, 0.4486, 0.2479], ["O", 0.8744, 0.8079, 0.6471], ["O", 0.6131, 0.3986, 0.3444], ["Ca", 0.2377, 0.6774, 0.6717], ["O", 0.3004, 0.0544, 0.5324], ["Ca", 0.3805, 0.2144, 0.4734], ["O", 0.5237, 0.3881, 0.7901], ["O", 0.876, 0.0199, 0.2956], ["Si", 0.7588, 0.5395, 0.3563], ["Ca", 0.6432, 0.3973, 0.8533], ["Si", 0.7986, 0.838, 0.7675], ["Ca", 0.7527, 0.9856, 0.3658], ["Ca", 0.6927, 0.6399, 0.6837], ["O", 0.7574, 0.1804, 0.3363], ["O", 0.0986, 0.9955, 0.3154], ["O", 0.4223, 0.7569, 0.4527], ["O", 0.0938, 0.6429, 0.4071], ["O", 0.7962, 0.5162, 0.681], ["O", 0.9438, 0.5692, 0.4914], ["Si", 0.8601, 0.339, 0.8205], ["Ca", 0.7016, 0.1445, 0.6174], ["O", 0.638, 0.7254, 0.7563], ["O", 0.8831, 0.2119, 0.6741], ["O", 0.7706, 0.2927, 0.8718], ["O", 0.8873, 0.7647, 0.7581], ["Ca", 0.1255, 0.0466, 0.5667], ["O", 0.7573, 0.5127, 0.5785], ["Si", 0.0114, 0.0263, 0.2758], ["O", 0.0752, 0.7581, 0.6818], ["O", 0.4687, 0.5133, 0.4074], ["O", 0.9466, 0.9254, 0.5113], ["O", 0.103, 0.1912, 0.2582], ["O", 0.6383, 0.2994, 0.6334], ["O", 0.984, 0.4908, 0.8174], ["Si", 0.8742, 0.828, 0.4624], ["O", 0.3383, 0.14, 0.3868], ["Ca", 0.5635, 0.1661, 0.3813], ["O", 0.6189, 0.6653, 0.6042], ["Ca", 0.3349, 0.1975, 0.8032], ["Ca", 0.4307, 0.503, 0.7581], ["O", 0.8381, 0.9725, 0.7328], ["Si", 0.0976, 0.2941, 0.4295], ["O", 0.9856, 0.7894, 0.4346], ["O", 0.698, 0.6204, 0.8736], ["O", 0.1903, 0.4278, 0.5399], ["O", 0.381, 0.284, 0.287], ["O", 0.3659, 0.8637, 0.536], ["O", 0.4791, 0.846, 0.8845], ["O", 0.8908, 0.5625, 0.2109], ["Ca", 0.855, 0.0645, 0.514], ["O", 0.994, 0.9304, 0.2269], ["Ca", 0.5979, 0.3292, 0.7199], ["Ca", 0.5229, 0.8306, 0.7198], ["Ca", 0.9861, 0.4113, 0.5219], ["Ca", 0.9886, 0.8148, 0.8405], ["O", 0.3827, 0.1246, 0.7138], ["O", 0.5347, 0.1408, 0.2922], ["O", 0.1252, 0.3881, 0.6351], ["Ca", 0.0123, 0.1116, 0.7935], ["Ca", 0.1626, 0.9176, 0.7438], ["Ca", 0.9559, 0.5993, 0.7472], ["O", 0.7845, 0.3278, 0.2574], ["O", 0.9188, 0.2386, 0.8051], ["Si", 0.5616, 0.6156, 0.3652], ["O", 0.4886, 0.4073, 0.5129], ["O", 0.5178, 0.9512, 0.3822], ["Si", 0.5284, 0.4101, 0.2929], ["Ca", 0.6992, 0.4723, 0.4927], ["Si", 0.3782, 0.9978, 0.5647], ["O", 0.8249, 0.8921, 0.8254], ["Si", 0.1541, 0.32, 0.5845], ["O", 0.1784, 0.4642, 0.4216], ["O", 0.3626, 0.9895, 0.6255], ["O", 0.5387, 0.1092, 0.5566], ["O", 0.8507, 0.5599, 0.3075], ["O", 0.826, 0.5268, 0.4075], ["O", 0.2688, 0.2819, 0.5986], ["O", 0.7819, 0.2215, 0.5321], ["Ca", 0.1438, 0.4498, 0.7777], ["O", 0.5778, 0.0636, 0.6878], ["O", 0.3563, 0.5741, 0.8339], ["O", 0.7217, 0.6579, 0.3637], ["O", 0.4678, 0.7702, 0.6369], ["O", 0.9664, 0.2481, 0.4628], ["O", 0.216, 0.2909, 0.7604], ["Si", 0.5797, 0.7823, 0.5975], ["Ca", 0.3204, 0.0689, 0.3058], ["O", 0.0408, 0.4768, 0.706], ["O", 0.0711, 0.2223, 0.3739], ["Si", 0.0334, 0.8448, 0.6459], ["O", 0.9074, 0.4113, 0.6173], ["Si", 0.419, 0.0184, 0.6856], ["Ca", 0.8341, 0.7338, 0.566], ["O", 0.5041, 0.5355, 0.3105], ["O", 0.0864, 0.4787, 0.3313], ["O", 0.7503, 0.6897, 0.482], ["Ca", 0.3116, 0.3245, 0.3662], ["O", 0.4867, 0.4349, 0.6836], ["O", 0.0139, 0.1739, 0.576], ["O", 0.7467, 0.3172, 0.7766], ["O", 0.3116, 0.6883, 0.3645], ["O", 0.13, 0.7648, 0.7993], ["Si", 0.6853, 0.1738, 0.2825], ["Si", 0.7774, 0.441, 0.6275], ["O", 0.0617, 0.834, 0.5875], ["Si", 0.791, 0.4722, 0.2557], ["Ca", 0.328, 0.7751, 0.8064], ["O", 0.5758, 0.946, 0.794], ["Ca", 0.9041, 0.0218, 0.6518], ["Si", 0.4768, 0.8448, 0.5045], ["O", 0.4637, 0.1647, 0.8645], ["H", 0.2003, 0.2301, 0.2557], ["H", 0.9346, 0.6587, 0.2165], ["H", 0.7584, 0.0362, 0.2565], ["H", 0.9477, 0.9378, 0.1978], ["H", 0.4394, 0.8088, 0.9166], ["H", 0.711, 0.6347, 0.9092], ["H", 0.3363, 0.5364, 0.8673], ["H", 0.4135, 0.1278, 0.895]]}, "structure_after_r2scan": {"lattice_angstrom": [[11.424, 0.0, 0.0], [-5.712, 9.894, 0.0], [0.0, 0.0, 26.594]], "sites_fractional": [["W", 0.1982, 0.6637, 0.0531], ["Se", 0.8662, 0.3312, 0.9898], ["Se", 0.8666, 0.3328, 0.1162], ["W", 0.3656, 0.9991, 0.0539], ["Se", 0.0327, 0.6643, 0.9894], ["Se", 0.0332, 0.666, 0.1148], ["W", 0.1987, 0.1648, 0.0528], ["Se", 0.8664, 0.8322, 0.9895], ["Se", 0.8647, 0.8302, 0.1138], ["W", 0.3657, 0.4984, 0.0526], ["Se", 0.0326, 0.1657, 0.9897], ["Se", 0.0316, 0.1643, 0.1156], ["W", 0.5338, 0.8321, 0.0531], ["Se", 0.1986, 0.498, 0.9899], ["Se", 0.1993, 0.4977, 0.1158], ["W", 0.5319, 0.3308, 0.0529], ["Se", 0.201, 0.9995, 0.9898], ["Se", 0.1979, 0.9983, 0.116], ["W", 0.6979, 0.6633, 0.0517], ["Se", 0.3655, 0.3314, 0.9899], ["Se", 0.3654, 0.3316, 0.1157], ["W", 0.8655, 0.999, 0.0522], ["Se", 0.5316, 0.6654, 0.9893], ["Se", 0.5332, 0.6644, 0.1153], ["W", 0.7008, 0.1653, 0.0534], ["Se", 0.3646, 0.8315, 0.9924], ["Se", 0.366, 0.831, 0.1161], ["W", 0.866, 0.4979, 0.0526], ["Se", 0.5334, 0.1636, 0.9911], ["Se", 0.5337, 0.1657, 0.1164], ["W", 0.0339, 0.8322, 0.0521], ["Se", 0.698, 0.4949, 0.9897], ["Se", 0.6987, 0.4981, 0.115], ["W", 0.0322, 0.3316, 0.0529], ["Se", 0.6988, 0.9989, 0.9896], ["Se", 0.7003, 0.9983, 0.1159], ["O", 0.5167, 0.7538, 0.5355], ["Ca", 0.9771, 0.2748, 0.3051], ["O", 0.5975, 0.2265, 0.4641], ["O", 0.3174, 0.6366, 0.7389], ["Ca", 0.3793, 0.5136, 0.4866], ["O", 0.7069, 0.937, 0.5951], ["Ca", 0.5737, 0.0922, 0.8507], ["O", 0.1334, 0.0309, 0.8122], ["Si", 0.9809, 0.3703, 0.661], ["Ca", 0.5023, 0.4224, 0.5981], ["O", 0.7008, 0.0758, 0.2421], ["O", 0.859, 0.9308, 0.4231], ["O", 0.5624, 0.7609, 0.3676], ["O", 0.2124, 0.2648, 0.4503], ["Ca", 0.2707, 0.2467, 0.6857], ["Ca", 0.7386, 0.1163, 0.7447], ["Si", 0.6324, 0.1466, 0.5057], ["O", 0.6065, 0.9945, 0.4869], ["Si", 0.4449, 0.7942, 0.3898], ["Ca", 0.5894, 0.7963, 0.8416], ["O", 0.1027, 0.0149, 0.6624], ["Ca", 0.0926, 0.0273, 0.398], ["Si", 0.9672, 0.6375, 0.4377], ["Si", 0.1567, 0.5626, 0.3785], ["O", 0.3374, 0.8804, 0.7147], ["O", 0.6349, 0.4507, 0.2473], ["O", 0.8704, 0.8092, 0.647], ["O", 0.6102, 0.3995, 0.3438], ["Ca", 0.2302, 0.6796, 0.6699], ["O", 0.2966, 0.0545, 0.5308], ["Ca", 0.3792, 0.2164, 0.4727], ["O", 0.5184, 0.3953, 0.7923], ["O", 0.8724, 0.0213, 0.2959], ["Si", 0.7559, 0.5404, 0.3562], ["Ca", 0.6597, 0.4187, 0.8518], ["Si", 0.7899, 0.8394, 0.7665], ["Ca", 0.7488, 0.9868, 0.3661], ["Ca", 0.6888, 0.6405, 0.6838], ["O", 0.7547, 0.1815, 0.335], ["O", 0.0975, 0.9994, 0.3155], ["O", 0.421, 0.7565, 0.4504], ["O", 0.0919, 0.6434, 0.4075], ["O", 0.7883, 0.5124, 0.6825], ["O", 0.9403, 0.5697, 0.4915], ["Si", 0.8401, 0.3261, 0.8219], ["Ca", 0.6997, 0.1467, 0.6154], ["O", 0.6291, 0.7293, 0.7555], ["O", 0.8793, 0.2129, 0.6738], ["O", 0.7644, 0.2821, 0.876], ["O", 0.8758, 0.7641, 0.7572], ["Ca", 0.1252, 0.0502, 0.567], ["O", 0.7515, 0.5133, 0.58], ["Si", 0.0068, 0.0256, 0.2761], ["O", 0.0746, 0.7663, 0.6826], ["O", 0.4658, 0.5149, 0.4069], ["O", 0.9454, 0.927, 0.511], ["O", 0.0979, 0.1888, 0.2566], ["O", 0.6311, 0.2966, 0.6338], ["O", 0.942, 0.4843, 0.8138], ["Si", 0.8724, 0.8291, 0.4623], ["O", 0.3376, 0.1427, 0.3855], ["Ca", 0.5607, 0.1677, 0.3803], ["O", 0.615, 0.6663, 0.6038], ["Ca", 0.3202, 0.23, 0.8188], ["Ca", 0.4263, 0.5125, 0.7584], ["O", 0.8311, 0.9725, 0.7307], ["Si", 0.0956, 0.295, 0.4287], ["O", 0.9837, 0.7902, 0.4343], ["O", 0.7705, 0.6408, 0.8745], ["O", 0.1888, 0.4291, 0.5397], ["O", 0.3777, 0.2847, 0.2863], ["O", 0.3617, 0.8631, 0.5317], ["O", 0.4573, 0.8743, 0.8798], ["O", 0.8889, 0.5667, 0.2108], ["Ca", 0.8528, 0.0649, 0.5131], ["O", 0.9837, 0.9227, 0.2288], ["Ca", 0.585, 0.3265, 0.722], ["Ca", 0.5152, 0.8287, 0.7156], ["Ca", 0.9845, 0.4117, 0.5209], ["Ca", 0.9798, 0.8133, 0.8387], ["O", 0.3818, 0.1267, 0.7071], ["O", 0.5329, 0.1444, 0.2908], ["O", 0.1206, 0.3911, 0.6349], ["Ca", 0.0041, 0.1127, 0.7913], ["Ca", 0.1704, 0.9324, 0.7439], ["Ca", 0.9537, 0.6112, 0.745], ["O", 0.7825, 0.3308, 0.2564], ["O", 0.917, 0.2452, 0.8029], ["Si", 0.559, 0.6167, 0.3645], ["O", 0.486, 0.4079, 0.513], ["O", 0.5115, 0.951, 0.38], ["Si", 0.5255, 0.4106, 0.2923], ["Ca", 0.6969, 0.4725, 0.4937], ["Si", 0.3738, 0.995, 0.5619], ["O", 0.8173, 0.8981, 0.8237], ["Si", 0.1508, 0.3218, 0.5848], ["O", 0.1761, 0.4648, 0.4209], ["O", 0.3564, 0.9804, 0.6225], ["O", 0.5347, 0.1071, 0.5548], ["O", 0.8479, 0.562, 0.3073], ["O", 0.8236, 0.5277, 0.4072], ["O", 0.2644, 0.2829, 0.5999], ["O", 0.7788, 0.2227, 0.5305], ["Ca", 0.1296, 0.4538, 0.7778], ["O", 0.5739, 0.0563, 0.6841], ["O", 0.359, 0.5937, 0.8352], ["O", 0.7189, 0.6589, 0.3633], ["O", 0.4571, 0.7658, 0.6337], ["O", 0.964, 0.2482, 0.4618], ["O", 0.2087, 0.3036, 0.763], ["Si", 0.5737, 0.7814, 0.5958], ["Ca", 0.3173, 0.0681, 0.3047], ["O", 0.0322, 0.4783, 0.7055], ["O", 0.0703, 0.2241, 0.3729], ["Si", 0.0305, 0.8503, 0.6465], ["O", 0.9001, 0.4101, 0.6173], ["Si", 0.4164, 0.0172, 0.6818], ["Ca", 0.8319, 0.7349, 0.5663], ["O", 0.5015, 0.5362, 0.31], ["O", 0.0787, 0.4783, 0.3311], ["O", 0.749, 0.6903, 0.4819], ["Ca", 0.3104, 0.3259, 0.3656], ["O", 0.4816, 0.4376, 0.6847], ["O", 0.0101, 0.1764, 0.5755], ["O", 0.704, 0.2731, 0.7842], ["O", 0.3073, 0.6861, 0.3628], ["O", 0.1243, 0.7676, 0.7973], ["Si", 0.6834, 0.1767, 0.2812], ["Si", 0.7697, 0.4387, 0.6285], ["O", 0.0595, 0.838, 0.5881], ["Si", 0.7887, 0.4751, 0.2553], ["Ca", 0.32, 0.7794, 0.802], ["O", 0.5684, 0.944, 0.7907], ["Ca", 0.8978, 0.0219, 0.6503], ["Si", 0.4754, 0.8449, 0.5019], ["O", 0.461, 0.207, 0.8744], ["H", 0.1955, 0.2287, 0.2549], ["H", 0.9333, 0.6628, 0.2169], ["H", 0.7552, 0.0381, 0.2554], ["H", 0.9212, 0.9147, 0.203], ["H", 0.408, 0.8392, 0.9105], ["H", 0.7682, 0.6596, 0.9096], ["H", 0.3405, 0.5658, 0.8699], ["H", 0.4279, 0.1734, 0.9076]]}, "definitions": "The barrier for holes is the channel's valence edge less the insulator's, and that for electrons is the insulator's conduction edge less the channel's. By our own rule, the glass's valence edge passes over one filled level for every 20 anions, which in oxides usually puts it 0.2 to 0.7 eV under the highest, and with nitrogen can put it further. Its conduction edge passes over up to as many empty levels that are spread over fewer than ten atoms.", "run_times": ["r²SCAN and HSE06 on the channel in our DFT code, 2 runs (3 to 12 atoms): 24 to 45 s each on 16 vCPUs (AMD EPYC, Intel Xeon).", "melt, quench and vibrations of the glass with PET-MAD, 6 runs (113 atoms): 1,828 to 2,548 s each on 4 vCPUs (AMD EPYC).", "r²SCAN relaxation of the glass in our DFT code, 6 runs (113 atoms): 233 to 663 s each on 16 vCPUs (AMD EPYC, Intel Xeon).", "levels of the glass in our DFT code, once with HSE06 and twice with dielectric-dependent PBE0, 6 runs (113 atoms): 206 to 513 s each on 16 vCPUs (AMD EPYC, Intel Xeon).", "melt and quench of the film with PET-MAD, 16 runs (144 atoms): 1,176 to 3,022 s each on 4 vCPUs (AMD EPYC, Intel Xeon).", "relaxation of the sheet on the film with PET-MAD and D3, 16 runs (180 atoms): 320 to 656 s each on 4 vCPUs (AMD EPYC, Intel Xeon).", "r²SCAN+rVV10 relaxation of the stack in our DFT code, 16 runs (180 atoms): 82 to 363 s each on 16 vCPUs (AMD EPYC, Intel Xeon)."]}